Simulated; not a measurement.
{"formula": "Li2GeF6", "space_group": "P4_2/mnm", "property": "electronic permittivity and Born charges", "method": {"name": "HSE06 perturbation theory, with the ions held, on the structure from r²SCAN", "program": "dft", "known_error": "In our tests of HSE06 on 19 crystals without moments, the electronic permittivity was typically 2% from the measured one, and at worst 35% too low."}, "notes": ["The indices and the reflectance, at normal incidence, hold well below the gap and above the vibrations, and the polarisability is by Clausius and Mossotti's relation. A single permittivity is a mean over directions, and the single index and the reflectance follow from the mean electronic permittivity. The principal indices are listed lowest first, and the birefringence is their spread.", "Tensors have x along a and y in the plane of a and b, and a Born tensor is that of the atom at its site's listed position, with a row for each direction of the field. An element's sites are numbered in the structure's order.", "The structure's stability wasn't tested in HSE06.", "The remaining notes are on the crystal's structure and ground state.", "The gap of a halide in r²SCAN is typically 25 to 35% too narrow, by our tests."], "values": {"electronic_permittivity": 2.02, "refractive_index": 1.42, "principal_refractive_indices": [1.417, 1.417, 1.429], "birefringence": 0.012, "reflectance_below_the_gap": 0.03, "electronic_polarisability_Å3_per_formula_unit": 5.51, "electronic_permittivity_tensor": [[2.01, 0, 0], [0, 2.01, 0], [0, 0, 2.04]], "born_charges_e": [{"site": "Li", "mean": 1.13, "tensor": [[1.12, 0.04, 0], [0.04, 1.12, 0], [0, 0, 1.16]]}, {"site": "Ge", "mean": 3.59, "tensor": [[3.58, 0.09, 0], [0.09, 3.58, 0], [0, 0, 3.6]]}, {"site": "F1", "mean": -0.99, "tensor": [[-1.09, -0.38, 0], [-0.38, -1.09, 0], [0, 0, -0.78]]}, {"site": "F2", "mean": -0.97, "tensor": [[-0.91, -0.22, -0.19], [-0.22, -0.91, -0.19], [-0.17, -0.17, -1.09]]}]}, "structure": {"cell": {"a": 4.558, "c": 8.756}, "sites": [["Li", "4e", 0, 0, 0.3384], ["Ge", "2a", 0, 0, 0], ["F", "4f", 0.2805, 0.2805, 0], ["F", "8j", 0.3096, 0.3096, 0.3493]], "relaxed_in": "r²SCAN", "starting_structure": "a calculated one from the Materials Project"}, "ground_state": {"method": "r²SCAN", "program": "dft", "energy_above_hull_meV_per_atom": 0, "magnetic_order": "none"}, "run_times": {"this_property": ["HSE06 single point (18 atoms, 16 k-points): 9 s on 16 vCPUs (Intel Xeon).", "HSE06 DFPT permittivity and Born charges with their ground state (18 atoms, 16 k-points, further k-points of its own for the field's response): 32 s on 16 vCPUs (Intel Xeon).", "Together these used 11 vCPU-minutes."]}}